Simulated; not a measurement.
{"property": "how strain changes a point defect's energies", "host": "L1₂ Al3Sc", "formula": "Al3Sc", "defect": "Zr on a site of Sc", "symbol": "Zr_Sc", "method": "Plane-wave PAW DFT, in a supercell of 108 sites with 6×6×6 k-points, Methfessel–Paxton smearing of 0.2 eV and the defect's own symmetry, at 0 K and without vibrations, dispersion or spin–orbit coupling. It started on that site and was rattled and relaxed, and no other site was searched. PBEsol relaxed the atoms to 0.005 eV/Å without strain, and to 0.01 at each strain of the series. r²SCAN and RPBE each moved the atoms again, without strain. Each method has its own lattice and elastic constants, and its cutoff's middle is 390 eV in PBEsol, 450 eV in r²SCAN and 390 eV in RPBE. Each relaxed cell was searched for lower electronic states of that symmetry. A strained one starts from the unstrained structure and magnetic order, so another form may come lower under strain. Dipoles come from the stress less the perfect supercell's, averaged over the defect's own symmetry.", "known_error": "On about 4×4×4 k-points the main method (PBEsol, or RPBE in Fe, Co and Ni) missed 63 measured volumes of solutes and vacancies in elemental metals by just over 25% of their mean size on average, with every clear sign right, which narrowly fails a mark that was set beforehand. It was worst in iron and for both vacancies that were checked, whose contractions came out about twice the measured ones. No compound was checked. The series' departures from straight lines depend on the k-mesh, and are unsure.", "definitions": "Strain and stress are positive in tension. The conventional cell's a lies along x and its b in the plane of x and y, and tensors are listed as xx, yy, zz, yz, xz and xy. The elastic dipole is minus the formation energy's slope in the strain, with the atoms' chemical potentials fixed. The relaxation volume is that energy's slope in the pressure, where 1 Å³ is 6.24 meV/GPa. It's the crystal's change of volume at a fixed number of sites. An atom's listed neighbours are only its nearest, and may leave out bonds that are over about a tenth longer. Under biaxial strain the crystal is a film on the named plane with a free face, and under uniaxial stress a bar along the named direction with free sides, both by linear elasticity.", "notes": [], "host_crystal": {"space_group": "Pm-3m", "a_b_c_Å": {"PBEsol": [4.071, 4.071, 4.071], "r²SCAN": [4.086, 4.086, 4.086], "RPBE": [4.138, 4.138, 4.138]}, "volume_per_atom_Å3": {"PBEsol": 16.87, "r²SCAN": 17.06, "RPBE": 17.71}, "bulk_modulus_GPa": {"PBEsol": 92, "r²SCAN": 94, "RPBE": 83}, "elastic_constants_in_PBEsol_GPa": {"C11": 192, "C12": 42, "C44": 78}}, "structure_in_PBEsol": {"point_group_within_0.04_Å": "m-3m", "in_words": "One Zr has 12 Al at 2.89 Å, and lies on a site of Sc, which in the perfect crystal has 12 neighbours at a mean 2.88 Å.", "nearest_atoms_Å": ["Zr 0.00 0.00 0.00", "Al 0.00 2.04 2.04", "Al 2.04 0.00 2.04", "Al 2.04 2.04 0.00", "Al 0.00 -2.04 -2.04", "Al -2.04 -2.04 0.00", "Al 0.00 2.04 -2.04", "Al 2.04 0.00 -2.04", "Al -2.04 0.00 2.04", "Al -2.04 2.04 0.00", "Al -2.04 0.00 -2.04", "Al 0.00 -2.04 2.04", "Al 2.04 -2.04 0.00"]}, "Bader_charges_and_volumes_in_PBEsol": "Zr +0.62 e and 17.3 Å³; the perfect host's Al -0.36 e and 18.4 Å³; the perfect host's Sc +1.09 e and 12.2 Å³", "elastic_dipole_eV": {"PBEsol": [-0.2, -0.2, -0.2, 0.0, 0.0, 0.0], "r²SCAN": [-0.2, -0.2, -0.2, 0.0, 0.0, 0.0], "RPBE": [-0.3, -0.3, -0.3, 0.0, 0.0, 0.0]}, "relaxation_volume_Å3": {"PBEsol": -0.3, "r²SCAN": -0.4, "RPBE": -0.7}, "slopes_of_the_formation_energy": {"meV_per_%_of_biaxial_strain": {"(0 0 1)": {"PBEsol": 3, "r²SCAN": 3, "RPBE": 5}}, "meV_per_%_of_strain_under_uniaxial_stress": {"[1 0 0]": {"PBEsol": 1, "r²SCAN": 1, "RPBE": 2}}}, "agreement_of_the_methods": "Each of the defect's volumes and slopes has 3 methods. All are close to zero in every method.", "series_in_PBEsol": {"hydrostatic_pressure": {"volume_change_%": [-1.5, 0.0, 1.5], "pressure_GPa": [1.42, 0.0, -1.33], "defect": {"change_in_formation_energy_meV": [-2, 0, 4], "mean_distance_from_Zr_to_its_12_nearest_Al_Å": [2.874, 2.888, 2.903]}}, "biaxial_strain_on_(0 0 1)": {"strain_%": [-2.0, -1.0, 0.0, 1.0, 2.0], "stress_GPa": [-4.75, -2.26, 0.0, 2.05, 3.88], "volume_change_per_unit_strain": 1.56, "defect": {"change_in_formation_energy_meV": [-5, -3, 0, 3, 6], "mean_distance_from_Zr_to_its_12_nearest_Al_Å": [2.86, 2.873, 2.888, 2.903, 2.917]}}, "uniaxial_stress_along_[1 0 0]": {"strain_%": [-1.0, 0.0, 1.0], "stress_GPa": [-1.79, 0.0, 1.74], "volume_change_per_unit_strain": 0.64, "defect": {"change_in_formation_energy_meV": [-1, 0, 1], "mean_distance_from_Zr_to_its_12_nearest_Al_Å": [2.882, 2.888, 2.894]}}}, "run_times": ["PBEsol relaxation, in the DFT code (108 atoms): 17 s on 32 vCPUs (Intel Xeon).", "PBEsol relaxation and search for lower states of the perfect supercell, in the DFT code (108 atoms): 32 s on 32 vCPUs (AMD EPYC).", "PBEsol relaxation and search for lower states, in the DFT code (108 atoms): 77 s on 32 vCPUs (AMD EPYC).", "PBEsol relaxations and searches for lower states under strain of the perfect supercell, in the DFT code, 3 runs (108 atoms): 64 to 221 s each on 32 vCPUs (AMD EPYC).", "PBEsol relaxations and searches for lower states under strain, in the DFT code, 3 runs (108 atoms): 285 to 796 s each on 32 vCPUs (Intel Xeon).", "r²SCAN relaxation and search for lower states of the perfect supercell, in the DFT code (108 atoms): 53 s on 32 vCPUs (AMD EPYC).", "r²SCAN relaxation and search for lower states, in the DFT code (108 atoms): 129 s on 32 vCPUs (AMD EPYC).", "RPBE relaxation and search for lower states of the perfect supercell, in the DFT code (108 atoms): 46 s on 32 vCPUs (AMD EPYC).", "RPBE relaxation and search for lower states, in the DFT code (108 atoms): 134 s on 32 vCPUs (Intel Xeon)."]}